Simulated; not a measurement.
{"formula": "ErNiP", "space_group": "P6_3/mmc", "property": "plasma frequency and Fermi velocity", "method": {"name": "r²SCAN", "program": "Our DFT code and BoltzTraP2 26.3.1", "known_error": "In our tests on 28 metals, its plasma frequencies missed the measured ones by 13% in the median and were mostly too high, most of all in the magnets Fe and FeSn, at 1.7 and 2.6 times the measured."}, "notes": ["BoltzTraP2 interpolated the bands from 10400 irreducible k-points. The sums over the Fermi surface are at 300 K, without spin–orbit coupling. The plasma frequency is Drude's, unscreened. All electrons are taken to have one mean free path λ, which isn't calculated. Correlations that make electrons heavier are left out.", "The remaining notes are on the crystal's structure and ground state.", "Er is calculated as trivalent, with its 4f electrons held in the core, so their moment and levels are left out. Its PAW file is pslibrary's, regenerated with an added f projector that was set by agreement with VASP."], "caution": "Some of these results are doubtful; see the notes after them.", "values": {"plasma_frequency_eV": 3.71, "rms_fermi_velocity_1e5_m_per_s": 4.46, "resistivity_times_mean_free_path_1e-16_ohm_m2": 17.0, "lowest_plasma_frequency_eV": 3.37, "highest_plasma_frequency_eV": 3.86, "resistivity_times_mean_free_path_along_best_axis_1e-16_ohm_m2": 16.7, "resistivity_times_mean_free_path_along_worst_axis_1e-16_ohm_m2": 17.5}, "structure": {"cell": {"a": 3.854, "c": 15.211}, "sites": [["Er", "2a", 0, 0, 0], ["Er", "2b", 0, 0, 0.25], ["Ni", "4f", "1/3", "2/3", 0.1295], ["P", "4f", "1/3", "2/3", 0.6224]], "relaxed_in": "r²SCAN", "starting_structure": "a calculated one from the Materials Project"}, "ground_state": {"method": "r²SCAN", "program": "our DFT code", "energy_above_hull_meV_per_atom": 0, "magnetic_order_without_4f_moments": "none"}, "notes_on_the_results": {"notes": ["The plasma frequency is 3.86 eV in the ab plane and 3.37 along c, with a root mean square of 3.71. On their own k-mesh, these sums have 0.43 states per eV and atom at the Fermi level.", "The resistivity times λ is 16.7 × 10⁻¹⁶ Ω m² in the ab plane and 17.5 along c, with a harmonic mean of 17.0.", "These figures aren't quite converged: between the two densest k-meshes that were used, the lowest, the middle and the highest plasma frequency differ by 0.18, 0.01 and 0.01 eV, and their root mean square by 2%."]}, "run_times": {"this_property": ["Our DFT code, r²SCAN single point with band energies (12 atoms, 300 k-points, bands at 38 k-points): 17 s on 4 vCPUs (AMD EPYC).", "Our DFT code, r²SCAN single point with band energies, 24 runs (12 atoms, 300 k-points): from 9 s (bands at 99 k-points) to 39 s (bands at 1,156 k-points) on 16 vCPUs (AMD EPYC), summing to 10 min.", "BoltzTraP2, band interpolation and Boltzmann transport, 5 runs (12 atoms, 11 bands): from 4 s (38 irreducible k-points) to 20 s (1,456 irreducible k-points) on 4 vCPUs (AMD EPYC), summing to 38 s.", "BoltzTraP2, band interpolation and Boltzmann transport, 2 runs (12 atoms, 11 bands): 2.0 min (3,672 irreducible k-points) and 14 min (10,400 irreducible k-points) on 32 vCPUs (AMD EPYC).", "Together these used 11 vCPU-hours."]}}